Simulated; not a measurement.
{"formula": "CrMnRuSi", "space_group": "I-4m2", "property": "relaxed structure and formation energy", "method": {"name": "r²SCAN", "program": "dft", "known_error": "On magnetic metals in our tests, it missed measured formation enthalpies by 0.08 eV per atom and volumes by 2% on average. Its competing phases and elements may have used any of our builds. Put on one zero, their energies agreed within 0.13 meV per atom in nine of ten, but about one magnetic run in fifty ended in another state."}, "notes": ["A learned potential took the relaxation's first steps, and DFT finished it. No distortion of lower symmetry was looked for, except any that an order of spins or orbitals brings, so the crystal may be unstable against one.", "The hull is built from a list of measured and predicted phases of these elements, in the same method. Most of those were relaxed by a learned potential and then loosely by DFT, which in a few left the potential's cell as it was.", "In our tests the cohesive energies of 22 transition metals missed by 0.4 eV per atom on average, and a compound carries its elements' errors in proportion.", "The states at the Fermi level are averaged over about 0.1 eV.", "Our list of phases has no other structure of this formula, so none was compared.", "r²SCAN puts the magnetic metals Cr, Fe and Co too low in energy beside many of their compounds, so one that has been made can seem unstable, most of all where that element is among its competing phases. In our tests, the formation energies of CoSb, Co₂P, Zr₂Co, HfCo₂, FeGe, FeSi and Cr₃Si lay about 0.1 to 0.2 eV per atom above measured ones, but those of Pt's alloys with Cr or Fe (CrPt₃, FePt, FePt₃ and Fe₃Pt) lay about as far below.", "r²SCAN can give a metal moments that are too large, or that the real one lacks, and can choose the wrong order."], "structure": {"cell": {"a": 3.719, "c": 7.516}, "sites": [["Cr", "2a", 0, 0, 0], ["Mn", "2c", 0, 0.5, 0.25], ["Ru", "2d", 0, 0.5, 0.75], ["Si", "2b", 0, 0, 0.5]], "relaxed_in": "r²SCAN", "before_relaxation": {"source": "a calculated one from the Open Quantum Materials Database", "space_group": "F-43m", "cell": {"a": 5.77}, "sites": [["Cr", "4a", 0, 0, 0], ["Mn", "4c", 0.25, 0.25, 0.25], ["Ru", "4d", 0.75, 0.75, 0.75], ["Si", "4b", 0.5, 0.5, 0.5]]}}, "values": {"formation_energy_eV_per_atom": -0.297, "energy_above_hull_meV_per_atom": 101, "cohesive_energy_eV_per_atom": 4.72, "band_gap_eV": 0.0, "states_at_fermi_level_per_eV_per_atom": 0.44, "unenhanced_sommerfeld_coefficient_mJ_per_K2_per_mol_of_atoms": 1.04, "density_g_per_cm3": 7.54, "volume_Å3_per_atom": 12.99, "magnetic_order": "ferrimagnetic", "kind_of_order_is_decided_in_this_method": true, "net_moment_μB_per_formula_unit": 0.8, "dimensions_of_bonding": 3, "is_polar": false, "nearest_neighbours_Å": {"Cr–Si": 2.63, "Mn–Ru": 2.63}, "neighbours": {"Cr": "4 Si at 2.63 Å, 4 Mn at 2.64 Å and 4 Ru at 2.64 Å [cuboctahedron]", "Mn": "4 Ru at 2.63 Å, 4 Cr at 2.64 Å and 4 Si at 2.64 Å [cuboctahedron]", "Ru": "4 Mn at 2.63 Å, 4 Cr at 2.64 Å and 4 Si at 2.64 Å [cuboctahedron]", "Si": "4 Cr at 2.63 Å, 4 Mn at 2.64 Å and 4 Ru at 2.64 Å [cuboctahedron]"}, "shortest_distances_of_other_pairs_Å": {"Cr–Cr": 3.72, "Mn–Mn": 3.72, "Ru–Ru": 3.72, "Si–Si": 3.72}, "lowest_mixture_of_other_formulas": [{"formula": "MnRuSi", "space_group": "Pnma", "share_of_atoms": 0.75, "formation_energy_eV_per_atom": -0.531, "structure_is_from": "our own calculations"}, {"formula": "Cr", "share_of_atoms": 0.25}], "energy_above_that_mixture_meV_per_atom": 101}, "notes_on_the_results": {"notes": ["The crystal's relaxation began in space group F-43m with 4 atoms in the primitive cell, and didn't keep that symmetry.", "The formation energy is relative to antiferromagnetic bcc Cr, antiferromagnetic δ-Mn (lower in r²SCAN than its usual form), hcp Ru and diamond Si."]}, "run_times": {"relaxation_and_ground_state": ["The learned potential PET-OMat, first guess at the structure, which DFT may not use (4 atoms): 10 s on 4 vCPUs (AMD EPYC).", "r²SCAN single point, 2 runs (spin-polarised): 59 s (4 atoms, 6×6×6 k-mesh) and 10 min (8 atoms, 512 k-points, light settings) on 4 vCPUs (Intel Xeon).", "r²SCAN relaxation, 2 runs (4 atoms, 9×9×9 k-mesh, spin-polarised): 20 s (6 steps) and 23 s (7 steps) on 4 vCPUs (Intel Xeon).", "r²SCAN relaxation, 6 runs (spin-polarised): from 10 s (4 atoms, 16×16×16 k-mesh, 4 steps) to 35 s (8 atoms, 360 k-points, 9 steps) on 16 vCPUs, summing to 1.7 min.", "r²SCAN single point, 22 runs (light settings): from 7 s (4 atoms, 1,024 k-points) to 64 s (16 atoms, 256 k-points, spin-polarised) on 4 vCPUs (Intel Xeon), summing to 10 min.", "r²SCAN single point, 2 runs (8 atoms, spin-polarised): 15 s (810 k-points) and 22 s (2,048 k-points) on 16 vCPUs (Intel Xeon).", "r²SCAN single point, 20 runs (spin-polarised): from 21 s (8 atoms, 300 k-points, light settings) to 1.7 min (8 atoms, 972 k-points) on 4 vCPUs (Intel Xeon), summing to 20 min.", "r²SCAN relaxation, 6 runs (spin-polarised): from 30 s (4 atoms, 720 k-points, 6 steps) to 3.9 min (4 atoms, 1,944 k-points, 5 steps) on 4 vCPUs (Intel Xeon), summing to 7.8 min.", "r²SCAN single point with band energies (4 atoms, 1,944 k-points, bands at 605 k-points, spin-polarised): 60 s on 4 vCPUs (Intel Xeon).", "Together these used 4.0 vCPU-hours."]}}